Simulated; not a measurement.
{"formula": "SbO2F", "space_group": "Cc", "property": "electronic permittivity and Born charges", "method": {"name": "HSE06 perturbation theory, with the ions held, on the structure from r²SCAN", "program": "dft", "known_error": "In our tests of HSE06 on 19 crystals without moments, the electronic permittivity was typically 2% from the measured one, and at worst 35% too low."}, "notes": ["The indices and the reflectance, at normal incidence, hold well below the gap and above the vibrations, and the polarisability is by Clausius and Mossotti's relation. A single permittivity is a mean over directions, and the single index and the reflectance follow from the mean electronic permittivity. The principal indices are listed lowest first, and the birefringence is their spread.", "Tensors have x along a and y in the plane of a and b, and a Born tensor is that of the atom at its site's listed position, with a row for each direction of the field. An element's sites are numbered in the structure's order.", "The structure's stability wasn't tested in HSE06.", "The values leave out spin–orbit coupling.", "The remaining notes are on the crystal's structure and ground state.", "The gap in r²SCAN is typically 20 to 30% too narrow, by our tests."], "caution": "The crystal's structure or ground state is in some doubt; see the notes after the results.", "values": {"electronic_permittivity": 3.39, "refractive_index": 1.84, "principal_refractive_indices": [1.801, 1.809, 1.915], "birefringence": 0.114, "reflectance_below_the_gap": 0.088, "electronic_polarisability_Å3_per_formula_unit": 5.31, "electronic_permittivity_tensor": [[3.43, 0, 0.19], [0, 3.25, 0], [0.19, 0, 3.51]], "born_charges_e": [{"site": "Sb", "mean": 4.98, "tensor": [[4.96, 0.99, 0.07], [-0.99, 4.76, -0.13], [0.07, 0.1, 5.22]]}, {"site": "O1", "mean": -1.83, "tensor": [[-1.61, 0.57, 0.52], [0.49, -1.82, -0.77], [0.53, -0.84, -2.05]]}, {"site": "O2", "mean": -1.75, "tensor": [[-2.19, -0.14, -0.87], [-0.38, -1.17, -0.31], [-0.86, -0.11, -1.88]]}, {"site": "F", "mean": -1.4, "tensor": [[-1.15, -0.42, 0.28], [-0.5, -1.76, 0.79], [0.27, 0.65, -1.29]]}]}, "structure": {"cell": {"a": 8.618, "b": 5.17, "c": 5.468, "beta": 124.58}, "sites": [["Sb", "4a", 0, 0.2185, 0], ["O", "4a", 0.0665, 0.0781, 0.7489], ["O", "4a", 0.2403, 0.3804, 0.2622], ["F", "4a", 0.4315, 0.0559, 0.7495]], "relaxed_in": "r²SCAN", "starting_structure": "a calculated one from the Materials Project"}, "ground_state": {"method": "r²SCAN", "program": "dft", "energy_above_hull_meV_per_atom": 24, "magnetic_order": "none"}, "notes_on_the_results": {"notes": ["The remaining notes are on the crystal's structure and ground state.", "The crystal lies 24 meV per atom above another structure of this formula, one from our own calculations in space group P2_1/c, whose strongest bonds, judged by their lengths, form layers."]}, "run_times": {"this_property": ["HSE06 single point (8 atoms, 48 k-points): 8 s on 16 vCPUs (AMD EPYC).", "HSE06 DFPT permittivity and Born charges with their ground state (8 atoms, 48 k-points, further k-points of its own for the field's response): 28 s on 16 vCPUs (AMD EPYC).", "Together these used 9.6 vCPU-minutes."]}}